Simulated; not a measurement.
{"material": "amorphous Ge₁₈Ga₅Te₇₇", "nominal_atomic_percent": {"Ga": 5.0, "Ge": 18.0, "Te": 77.0}, "how_its_cells_were_made": "A learned potential (a NEP) cooled 6 melts of about 100 atoms (starting temperature 1200 K) at 0.7 K/ps, under 0.3 GPa, and another, PET-MAD, annealed them. VASP, in r²SCAN+rVV10 without spin, then relaxed each glass's atoms and volume at 0 K. The melts were cooled under a load, which was chosen to bring six trial glasses near their measured densities. So fast a quench leaves more disorder than a real glass has, and the composition may really crystallise or unmix.", "cell": "Number 6 of 6. One cell's values scatter about the glass's.", "atoms_in_the_cell": {"Ga": 6, "Ge": 18, "Te": 78}, "structure": {"method": "A learned potential's quench, last relaxed in r²SCAN+rVV10 by our DFT code.", "cubic_cell_side_angstrom": 15.258, "positions_angstrom": {"Ga": [[4.45, 1.99, 6.61], [3.67, 10.35, 3.24], [8.77, 8.69, 7.87], [4.59, 7.07, 13.69], [14.1, 11.47, 12.97], [10.97, 12.63, 7.14]], "Ge": [[11.91, 8.91, 15.02], [6.7, 12.66, 3.06], [8.33, 3.74, 2.95], [9.45, 5.46, 6.21], [12.59, 9.36, 6.79], [6.58, 10.04, 10.65], [0.78, 2.55, 8.58], [1.61, 4.81, 5.31], [9.03, 1.48, 13.67], [1.31, 9.15, 8.17], [10.21, 5.39, 0.67], [15.07, 10.98, 5.04], [1.86, 6.8, 0.91], [6.61, 2.1, 9.62], [15.13, 13.92, 0.53], [0.76, 4.61, 12.18], [9.84, 12.09, 13.79], [1.1, 8.48, 12.63]], "Te": [[3.57, 6.52, 4.82], [2.5, 2.39, 4.86], [0.44, 1.12, 1.53], [5.69, 1.41, 12.11], [8.02, 3.43, 5.49], [11.15, 14.57, 10.81], [11.43, 8.29, 12.52], [11.21, 8.1, 8.59], [8.55, 11.35, 7.6], [13.63, 2.0, 9.49], [0.25, 7.48, 2.84], [4.18, 12.9, 3.77], [10.63, 3.02, 1.8], [5.36, 3.86, 8.13], [3.52, 4.95, 1.64], [11.33, 2.84, 13.1], [7.09, 7.75, 13.88], [4.6, 11.19, 9.41], [6.83, 15.07, 8.38], [6.17, 10.28, 13.22], [3.1, 4.85, 10.94], [1.87, 11.65, 6.7], [10.07, 5.3, 13.29], [11.73, 5.57, 4.98], [3.16, 8.81, 15.14], [13.08, 1.09, 5.33], [7.37, 7.72, 9.89], [5.53, 9.25, 1.88], [14.31, 9.98, 15.07], [3.45, 7.66, 11.35], [0.5, 2.12, 12.79], [8.56, 11.69, 10.33], [14.82, 7.88, 10.37], [15.04, 4.73, 3.45], [14.56, 14.65, 9.0], [5.69, 0.86, 4.34], [13.24, 11.6, 7.93], [8.49, 15.02, 11.73], [3.14, 1.22, 0.88], [2.47, 1.82, 10.47], [2.09, 12.58, 0.3], [10.02, 10.42, 0.62], [1.8, 13.69, 10.71], [4.32, 10.52, 5.83], [7.87, 14.35, 4.69], [14.88, 8.16, 6.25], [7.11, 13.19, 0.47], [13.79, 2.41, 15.02], [9.12, 2.71, 9.88], [4.2, 14.88, 7.6], [3.65, 7.86, 7.3], [3.83, 4.59, 14.1], [10.69, 0.55, 4.11], [10.81, 12.56, 4.5], [14.17, 14.09, 13.34], [11.58, 9.75, 4.42], [10.54, 14.99, 8.13], [6.32, 2.3, 2.03], [13.94, 5.21, 10.7], [7.91, 7.49, 5.73], [1.16, 10.4, 2.72], [2.94, 14.72, 14.0], [9.81, 5.21, 8.87], [7.41, 10.28, 3.81], [0.7, 11.11, 11.11], [12.23, 6.86, 1.35], [11.45, 14.24, 14.58], [7.91, 6.03, 1.74], [9.03, 0.01, 0.74], [14.87, 13.67, 4.26], [0.15, 6.25, 14.13], [4.49, 12.96, 11.55], [11.71, 11.02, 11.94], [12.55, 3.48, 6.69], [0.88, 0.65, 6.77], [7.0, 3.19, 13.77], [0.77, 5.05, 7.77], [13.17, 13.3, 2.14]]}}, "density": {"method": "The volume that VASP's r²SCAN+rVV10 gave after the learned potential's quench.", "known_error": "It was about 4% under the measured density in 32 chalcogenide glasses and films.", "g_per_cm3": 5.46}, "thermal_conductivity": {"method": "Calculated by the harmonic theory of Allen and Feldman, in r²SCAN+rVV10 without spin, by our plane-wave PAW DFT code. That relaxed the cell's atoms again at its volume, to 0.003 eV/Å, and found its force constants by perturbation theory, at 420 eV and Γ. They were interpolated to 4×4×4 wavevectors. The long-ranged forces of the Born charges are left out in this cell, where the filled and empty levels at that k-point, which may be a defect's, lie within 0.5 eV, and the levels there are smeared by 0.05 eV. A mode's diffusivity sums its couplings to the others by the heat flux, and we gave that sum's delta function a Gaussian's standard deviation of 0.27 meV, which is four spacings of the lower half of the modes. The modes have Bose–Einstein statistics, and the structure is frozen at every temperature. Anharmonicity, the long free paths of sound waves, any electrons' heat and a film's interfaces are left out.", "known_error": "It usually reads low, and it failed its check on changes. For about 35 chalcogenide glasses and films at room temperature, it gave a median of about 0.75 of the measured value, and 0.6 to 1.15 for eight in ten. Most bulk selenides read about 0.7, as did Ge₂Sb₂Te₅, the best-measured film, while one laboratory's films and two Te-rich glasses mostly read high. It followed the changes among bulk Ge–Ga–Se glasses, but among like tellurides it did worse than assuming none. Other temperatures are unchecked, and many such glasses soften or crystallise below 600 K.", "at_300_k_w_per_m_k": 0.121, "along_x_y_and_z_at_300_k_w_per_m_k": [0.111, 0.137, 0.116], "by_temperature_w_per_m_k": {"100 K": 0.115, "150 K": 0.119, "200 K": 0.12, "250 K": 0.121, "300 K": 0.121, "400 K": 0.122, "500 K": 0.122, "600 K": 0.122}}, "run_times": ["r²SCAN+rVV10 relaxation, perturbation theory and Allen–Feldman sums in our DFT code (102 atoms): 5,114 s on 16 vCPUs (AMD EPYC)."]}